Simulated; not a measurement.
{"formula": "CuAsTeSe", "space_group": "R3m", "property": "band gap", "method": {"name": "HSE06, without phonons or spin–orbit coupling, but for the values that name the coupling", "program": "dft", "known_error": "In our tests on 80 compounds of Cu or Ag, HSE06 missed the measured gap by 0.35 eV on average, and was usually too narrow."}, "notes": ["HSE06's band edges were sought on its k-mesh, at points where the ground state's bands lie at or near their edges, and where its own levels pointed to a narrower gap. So a place that symmetry doesn't fix is usually taken from those bands, and is only rough.", "The change that spin–orbit coupling makes to the gap is from HSE06 made self-consistent with it.", "Coordinates of k are in the reciprocal axes of the conventional cell.", "The remaining notes are on the crystal's structure and ground state.", "The ground state's two gaps alone don't show whether spin–orbit coupling has inverted the bands."], "structure": {"cell": {"a": 4.427, "c": 17.945}, "sites": [["Cu", "3a", 0, 0, 0], ["As", "3a", 0, 0, 0.4926], ["Te", "3a", 0, 0, 0.6366], ["Se", "3a", 0, 0, 0.1348]], "relaxed_in": "r²SCAN+rVV10", "starting_structure": "a calculated one from the Alexandria database"}, "values": {"band_gap_eV": 0.61, "gap_type": "indirect", "valence_top_at": "near k = (0.33, 0.33, 0)", "conduction_bottom_at": "near k = (0.2, 0.2, 1.47)", "least_direct_gap_eV": 0.88, "least_direct_gap_at": "Γ", "band_gap_with_spin_orbit_eV": 0.46, "least_direct_gap_with_spin_orbit_eV": 0.57}, "ground_state": {"method": "r²SCAN+rVV10", "program": "dft", "energy_above_hull_meV_per_atom": 138, "band_gap_eV": 0.39, "band_gap_with_spin_orbit_eV": 0.26, "magnetic_order": "none"}, "run_times": {"this_property": ["HSE06 single point with band energies (4 atoms, 196 k-points, bands at 4 k-points): 21 s on 16 vCPUs (AMD EPYC).", "HSE06 single point (4 atoms, 196 k-points): 25 s on 16 vCPUs (Intel Xeon).", "HSE06+SOC single point with band energies, 2 runs (4 atoms, 196 k-points, bands at 3 k-points): 2.2 to 4.7 min each on 16 vCPUs.", "Together these used 2.1 vCPU-hours."]}}